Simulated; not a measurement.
{"formula": "Sr3Ag2Sn3", "space_group": "Cmcm", "property": "Mössbauer parameters", "of": {"nucleus": "119Sn"}, "method": {"name": "r²SCAN", "program": "dft", "known_error": "In our tests its isomer shifts missed 27 measured ones by 0.12 mm/s on average, and its splittings were typically a quarter off, and too large for tin(II)."}, "notes": ["The parameters are for atoms at rest. Velocities are for the γ ray of 23.87 keV. The splitting has the sign of eQVzz, for the excited level's tabulated quadrupole moment Q of −132 mb (Stone, IAEA, INDC(NDS)-0833, 2021). A site's number counts its element's sites in the structure's order.", "The isomer shift is against CaSnO₃ or SnO₂, from the density at the nucleus by a straight line that is fitted to the measured shifts of 27 sites. How well it ranks similar crystals hasn't been tested.", "Spin–orbit coupling is left out, which can move the gradients at and beside Sn. In our tests it moved some heavy elements' by next to nothing, and Bi's in Bi₂Se₃ by over half."], "values": {"sites": {"Sn1": {"isomer_shift_mm_per_s": 1.91, "quadrupole_splitting_mm_per_s": -0.63, "Vzz_1e21_V_per_m2": 7.54, "asymmetry": 0.05, "Vzz_axis": "along c"}, "Sn2": {"isomer_shift_mm_per_s": 2.01, "quadrupole_splitting_mm_per_s": -1.07, "Vzz_1e21_V_per_m2": 12.7, "asymmetry": 0.3, "Vzz_axis": "at 74° to its shortest bond (to Ag)"}}, "mean_isomer_shift_mm_per_s": 1.98}, "structure": {"cell": {"a": 4.878, "b": 11.676, "c": 16.411}, "sites": [["Sr", "4c", 0, 0.1255, 0.25], ["Sr", "8f", 0, 0.4028, 0.109], ["Ag", "8f", 0, 0.2991, 0.5999], ["Sn", "4c", 0, 0.8298, 0.25], ["Sn", "8f", 0, 0.1133, 0.0381]], "relaxed_in": "r²SCAN", "starting_structure": "a calculated one from the Alexandria database"}, "ground_state": {"method": "r²SCAN", "program": "dft", "energy_above_hull_meV_per_atom": 33, "magnetic_order": "none"}, "notes_on_the_results": {"notes": ["By Löwdin's projections, Sn1's valence shell holds 1.36 s and 3.31 p electrons, of which the p orbital along the axis of Vzz holds 1.04 electrons, and the two across it 1.14 each on average; Sn2's valence shell holds 1.41 s and 3.05 p electrons, of which the p orbital along the axis of Vzz holds 0.89 electrons, and the two across it 1.08 each on average. These counts move charge from anions to cations, so they compare only between sites with like neighbours, and to about 0.03 electron. In our tests an imbalance of under 0.2 electron followed the gradient poorly. In a few test crystals an s electron was worth about +3.6 mm/s of shift, and a p electron −0.4."]}, "run_times": {"this_property": ["r²SCAN single point with electric field gradients, 2 runs (16 atoms): 15 s (240 k-points) and 29 s (480 k-points) on 16 vCPUs (AMD EPYC).", "r²SCAN single point (16 atoms, 240 k-points): 31 s on 16 vCPUs (AMD EPYC).", "Together these used 20 vCPU-minutes."]}}